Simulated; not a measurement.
{"formula": "CaB3O4(OH)3", "space_group": "P2_1/c", "property": "effective masses", "method": {"name": "r²SCAN without spin–orbit coupling or phonons, as the bare bands' conductivity masses, averaged over each edge's carriers at 300 K", "program": "The DFT code and BoltzTraP2 26.3.1", "known_error": "We have no test on bands as narrow as its holes', whose masses depend strongly on the functional, and whose real carriers often hop as small polarons, while in our tests the electrons' masses of 12 semiconductors were 8% off HSE06's."}, "notes": ["A carrier's mass is the harmonic mean over directions.", "The distance to the next band is the least at one k-point, among the states within 0.1 eV of the edge.", "A density-of-states mass gives the effective density of states at 300 K, and can lie under the conductivity mass where a band isn't parabolic.", "The remaining notes are on the crystal's structure and ground state.", "The gap in r²SCAN is typically 20 to 30% too narrow, by our tests."], "structure": {"cell": {"a": 7.225, "b": 8.113, "c": 8.356, "beta": 98.13}, "sites": [["Ca", "4e", 0.0745, 0.2074, 0.3869], ["H", "4e", 0.1346, 0.6153, 0.4219], ["H", "4e", 0.3134, 0.5487, 0.116], ["H", "4e", 0.3525, 0.0474, 0.9335], ["B", "4e", 0.2208, 0.648, 0.8878], ["B", "4e", 0.3108, 0.039, 0.168], ["B", "4e", 0.4845, 0.1911, 0.7165], ["O", "4e", 0.0765, 0.7218, 0.3832], ["O", "4e", 0.1684, 0.5452, 0.7455], ["O", "4e", 0.2023, 0.5453, 0.0366], ["O", "4e", 0.2445, 0.0552, 0.994], ["O", "4e", 0.3389, 0.2075, 0.2406], ["O", "4e", 0.4028, 0.7234, 0.8965], ["O", "4e", 0.4906, 0.5499, 0.6927]], "relaxed_in": "r²SCAN", "starting_structure": "a measured one from the Crystallography Open Database"}, "values": {"electron_mass_mₑ": 0.62, "electron_masses_by_direction_mₑ": {"at 9° from [101]": 0.53, "along b": 0.61, "at 17° from [10−1]": 0.77}, "electron_density_of_states_mass_mₑ": 0.62, "effective_density_of_conduction_states_at_300_K_per_cm3": 1.2e+19, "conduction_bottom_at": "Γ", "distance_to_the_next_conduction_band_eV": 0.99, "hole_mass_mₑ": 9.5, "hole_masses_by_direction_mₑ": {"along b": 7.3, "at 12° from [101]": 8.6, "at 20° from [10−1]": 16}, "hole_density_of_states_mass_mₑ": 8.3, "effective_density_of_valence_states_at_300_K_per_cm3": 6e+20, "valence_top_at": "Γ", "distance_to_the_next_valence_band_eV": 0.0}, "ground_state": {"method": "r²SCAN", "program": "dft", "energy_above_hull_meV_per_atom": 0, "magnetic_order": "none"}, "run_times": {"this_property": ["r²SCAN single point with band energies, 5 runs (56 atoms, 24 k-points): from 24 s (bands at 40 k-points) to 51 s (bands at 320 k-points) on 16 vCPUs (AMD EPYC), summing to 3.4 min.", "BoltzTraP2, band interpolation and Boltzmann transport (56 atoms, 12 bands, 378 irreducible k-points): 6 s on 4 vCPUs (AMD EPYC).", "Together these used 55 vCPU-minutes."]}}